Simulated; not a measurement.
{"formula": "Ti6ZnIn", "space_group": "Pm-3", "property": "plasma frequency and Fermi velocity", "method": {"name": "r²SCAN", "program": "The DFT code and BoltzTraP2 26.3.1", "known_error": "In our tests on 28 metals, its plasma frequencies missed the measured ones by 13% in the median and were mostly too high, most of all in the magnets Fe and FeSn, at 1.7 and 2.6 times the measured."}, "notes": ["BoltzTraP2 interpolated the bands from 325 irreducible k-points. The sums over the Fermi surface are at 300 K, without spin–orbit coupling, averaged over magnetic domains. The plasma frequency is Drude's, unscreened. All electrons are taken to have one mean free path λ, which isn't calculated. Correlations that make electrons heavier are left out.", "These are the figures of the magnetic order that is given, and can change much with that order."], "caution": "The crystal's structure or ground state is in some doubt; see the notes after the results.", "structure": {"cell": {"a": 5.148}, "sites": [["Ti", "6f", 0.2447, 0, 0.5], ["Zn", "1a", 0, 0, 0], ["In", "1b", 0.5, 0.5, 0.5]], "relaxed_in": "r²SCAN", "starting_structure": "a calculated one from the Open Quantum Materials Database"}, "values": {"plasma_frequency_eV": 1.97, "rms_fermi_velocity_1e5_m_per_s": 2.24, "resistivity_times_mean_free_path_1e-16_ohm_m2": 30.7}, "ground_state": {"method": "r²SCAN", "program": "dft", "energy_above_hull_meV_per_atom": 28, "magnetic_order": "antiferromagnetic"}, "notes_on_the_results": {"notes": ["On their own k-mesh, these sums have 0.50 states per eV and atom at the Fermi level.", "The remaining notes are on the crystal's structure and ground state.", "Only some starts reach its moments, and DFT often gives such a metal moments that the real one lacks, so this one's may not be real.", "In its magnetic order, a distortion strains the crystal by up to 0.2%, which is averaged out in the structure that is given."]}, "run_times": {"this_property": ["r²SCAN single point with band energies, 5 runs (16 atoms, 432 k-points, spin-polarised): from 56 s (bands at 63 k-points) to 83 s (bands at 325 k-points) on 16 vCPUs (AMD EPYC), summing to 5.8 min.", "BoltzTraP2, band interpolation and Boltzmann transport, 3 runs (16 atoms): from 5 s (38 bands, 63 irreducible k-points) to 8 s (40 bands, 325 irreducible k-points) on 4 vCPUs (AMD EPYC), summing to 19 s.", "Together these used 95 vCPU-minutes."]}}